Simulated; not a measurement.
{"what": "Modifying a surface, as before an etch: added O, on bare Ir(100)", "coverage": "8 O atoms in the cell, which is 6.8 per nm², or 1/2 for each (1×1) cell of the unreconstructed face", "series": "The coverage changes, through 1, 4, 8, 12, 16, 24 and 32 in the cell.", "method": "Plane-wave PAW DFT in our DFT code, with a smooth cutoff centred on 570 eV, a Γ-centred 3×3 mesh, a dipole correction, and Gaussian smearing of 0.2 eV, extrapolated to zero. Slabs and gases were relaxed in r²SCAN+rVV10. RPBE and rev-vdW-DF2 are single points on the r²SCAN+rVV10 structures and lattice, and of those only rev-vdW-DF2 has dispersion. The cell keeps the untreated lattice, so a modified layer can be strained. Energies have no zero-point, thermal or spin–orbit terms, and none is a barrier. Each slab's energy had a search for lower electronic states, spin-polarised ones included. Each gas is the lowest of a few shapes, in each functional's own lowest spin, which needn't be the measured ground state.", "starting_surface": "Ir₈₀, over 117.6 Å². The slab was cut from the bulk crystal, with 5 atomic layers. The lowest 2 are held at the bulk's places. It lacks any reconstruction that needs a larger cell or another number of atoms, which the real clean face can have.", "search": "Basin hopping with short anneals, on the learned potentials PET-MAD-XS and PET-MAD-S (1.6), which have no spin, tried 17,456 structures, with the added atoms on the surface, in its bonds and beneath it. The lowest structures with other added elements were also tried here, first on a learned potential. The surface's own atoms could move, but none was added or lost. A structure didn't count if a molecule had come off, if two like added atoms had bonded, if one lay among the held atoms, or if it stood over 6 Å above the starting top. DFT calculated 16 of them and relaxed 4, with PET-MAD-S choosing the optimiser's steps. DFT ranked them without spin, apart from the few that had a search for lower states, and then tried 7 of the others again with spin. The lowest in this cell needn't be the real surface's form, nor one that it can reach.", "known_errors": "This kind's check against measurements passed for structures, and missed for energies and levels. In r²SCAN+rVV10, 25 bond lengths of adatoms on metals, Si and Ge were off by a mean 1.3% (0.03 Å), and the commonest site was right in all 30 layers, though for I on Ni(100) the lowest structure was a rebuilt one, and not the measured overlayer. It overbound H, O, Cl and I on metals by a mean 12% of the bond to the free atom (0.41 eV in 14 cases, against a mark of 8%), and by 28% in the four with a halogen. On those 14, rev-vdW-DF2 erred by 12% and RPBE by 5%. They take the lowest calculated coverage, which can be below the measured one. In r²SCAN+rVV10, eight changes of a work function, ionisation energy or electron affinity were off by a mean 38% (0.51 eV, against a mark of 25%), and 11 of 12 measured signs were right. The largest error was 87% (2.6 eV), for O on diamond, where the search found a rebuilt layer that the real surface needn't have. Against nine measured enthalpies of reactions among main-group gases, the bare electronic energies were off by a mean 2% (0.16 eV) in r²SCAN+rVV10, 8% in RPBE, 5% in rev-vdW-DF2 and 2% in HSE06. Against four of tungsten's fluorides, which also lack spin–orbit coupling, r²SCAN+rVV10 overbound by a mean 7% (0.9 eV). Removal energies haven't been checked against measurements, and aren't etch rates. They can jump by several eV between coverages, with how well the hole heals. Of about 1,600 whose remaining atoms another calculation also reached, a fifth were over 10% lower with the rest in its lowest known form. RPBE's removal energies can be far below the others'. In one test each on Si, TiN and HfO₂, relaxing the slabs in RPBE at its own volume raised them by 1, 5 and 19% (up to 0.65 eV), which closed under a fifth of that difference. A second search, twice as hard and from another seed, ended over 0.05 eV a cell above or below the first in 3 of 78 plain overlayers, and in 33 of 76 rebuilt layers. Those 33 differed by a median 3% of the mean reaction energy (0.04 eV), and four by over 10%. On the same structures and one k-point, VASP differed from our DFT code by a mean 0.7% in both 173 reaction energies (0.01 eV) and 100 removal energies (0.03 eV).", "lowest_structure_in_r²SCAN+rVV10": "The added atoms lie on the surface, and break none of its back bonds.", "reaction_energies_eV (negative is downhill)": [{"reaction": "1/2 O₂(g) → O(surface)", "mean_from_the_starting_surface": {"r²SCAN+rVV10": -2.2, "RPBE": -1.66, "rev-vdW-DF2": -2.12}, "methods_on_its_sign": "they agree", "mean_from_4_to_8_in_the_cell": {"r²SCAN+rVV10": -2.21, "RPBE": -1.65, "rev-vdW-DF2": -2.13}}, {"reaction": "O(g) → O(surface)", "mean_from_the_starting_surface": {"r²SCAN+rVV10": -5.04, "RPBE": -4.56, "rev-vdW-DF2": -5.2}, "methods_on_its_sign": "they agree"}, {"reaction": "H₂O(g) → O(surface) + H₂(g)", "mean_from_the_starting_surface": {"r²SCAN+rVV10": 0.28, "RPBE": 0.7, "rev-vdW-DF2": 0.3}, "methods_on_its_sign": "they agree"}], "taking_off_an_atom": {"about": "The energy to take one atom of the surface into the gas, alone or with ligands from within 5 Å. PET-MAD-S ranked up to 12 unlike atoms that have enough within that reach, mostly with only their own and the nearest others, and DFT relaxed what the easiest of those left behind. That had no further search, so each value is an upper bound on its reaction's energy in this cell. A lone atom was taken from a modified site. Bonds and moves are net changes, since a like atom can drop into the hole. Only these products were tried.", "from_this_surface": [{"leaves_as": "Ir(g)", "its_unpaired_electrons_in_r²SCAN+rVV10": 3, "energy_eV": {"r²SCAN+rVV10": 8.62, "RPBE": 7.05, "rev-vdW-DF2": 8.65}, "methods_on_the_sign": "they agree", "bonds_cut": {"Ir–Ir": 8, "Ir–O": 1}, "atoms_tried": 1, "largest_move_of_the_rest_Å": 0.76}, {"leaves_as": "IrO₂(g)", "its_unpaired_electrons_in_r²SCAN+rVV10": 1, "energy_eV": {"r²SCAN+rVV10": 6.97, "RPBE": 4.57, "rev-vdW-DF2": 6.37}, "methods_on_the_sign": "they agree", "bonds_cut": {"Ir–Ir": 8, "Ir–O": 3}, "its_ligands": "It had 1 of its 2 ligands, and took 1 from other atoms.", "atoms_tried": 1, "largest_move_of_the_rest_Å": 0.31}, {"leaves_as": "IrO₃(g)", "its_unpaired_electrons_in_r²SCAN+rVV10": 1, "energy_eV": {"r²SCAN+rVV10": 7.33, "RPBE": 4.64, "rev-vdW-DF2": 6.66}, "methods_on_the_sign": "they agree", "bonds_cut": {"Ir–Ir": 8, "Ir–O": 5}, "its_ligands": "It had 1 of its 3 ligands, and took 2 from other atoms.", "atoms_tried": 1, "largest_move_of_the_rest_Å": 0.16}], "from_the_starting_surface": [{"leaves_as": "Ir(g)", "its_unpaired_electrons_in_r²SCAN+rVV10": 3, "energy_eV": {"r²SCAN+rVV10": 8.32, "RPBE": 7.08, "rev-vdW-DF2": 8.44}, "methods_on_the_sign": "they agree", "bonds_cut": {"Ir–Ir": 8}, "atoms_tried": 1, "largest_move_of_the_rest_Å": 0.06}]}, "the_modified_layer": {"about": "All in r²SCAN+rVV10, as means over each group. For the surface's own atoms, two numbers are the values before and after the modification. Bonds are judged by distance. A back bond joins two of the starting surface's atoms, other than H and terminal groups, and counts as broken once it's 25% longer or another atom has gone into it. ICOHP (more negative for a stronger covalent bond, and not a bond energy) and the bond order ICOBI come from our DFT code's own, still provisional projection, and compare only between bonds of the same elements. Bader's charges are left out where their basins are in doubt. Löwdin's depend on the projection, and show only trends.", "added_atoms": [{"atoms": "8 O, bonded to 2 Ir", "height_over_those_Å": 1.26, "Bader_charge_e": -0.75, "Löwdin_charge_e": -0.58, "O–Ir": {"length_Å": 1.906, "ICOHP_eV": -4.91, "ICOBI": 0.62}}], "lowest_and_highest_added_atom_over_the_starting_top_Å": [1.33, 1.33], "mean_distance_to_the_nearest_like_added_atom_Å": {"O": 2.71}, "the_surface's_atoms": [{"atoms": "16 Ir, bonded to 1 O of the added atoms", "rise_Å": 0.07, "Bader_charge_e": [-0.06, 0.36], "change_of_Löwdin_charge_e": 0.32, "back_bonds_an_atom": {"before": 8.0, "kept": 8.0}, "kept_back_bonds": {"to": "Ir", "length_Å": [2.673, 2.702], "ICOHP_eV": [-1.62, -1.47], "ICOBI": [0.297, 0.265]}}], "broken_back_bonds_in_the_cell": 0}, "levels_eV": {"work_function_before_and_after": {"r²SCAN+rVV10": [5.73, 6.42], "RPBE": [5.4, 6.03], "rev-vdW-DF2": [5.8, 6.43]}, "its_change": {"r²SCAN+rVV10": 0.68, "RPBE": 0.63, "rev-vdW-DF2": 0.63}}, "other_structures": {"others_that_r²SCAN+rVV10_relaxed_to_within_0.01_to_0.2_eV_a_cell": 0, "some_with_other_sites_or_bonds (which needn't be the next lowest)": [{"r²SCAN+rVV10_energy_above_this_one_eV_a_cell": 0.47, "added_atoms": "4 O bonded to 2 Ir; 4 O bonded to 3 Ir. Broken bonds of the surface's own: 8. New ones: 4."}]}, "structure": {"about": "Relaxed in r²SCAN+rVV10, in Cartesian Å, and without its 32 deepest atoms.", "cell": [[10.844, 0.0, 0.0], [0.0, 10.844, 0.0], [0.0, 0.0, 27.0]], "added": ["O 8.13 6.78 10.91", "O 8.13 4.07 10.91", "O 8.13 1.36 10.91", "O 2.71 9.49 10.91", "O 2.71 6.78 10.91", "O 2.71 4.07 10.91", "O 2.71 1.35 10.91", "O 8.13 9.49 10.91"], "others": ["Ir 6.70 6.78 9.65", "Ir 6.70 9.49 9.65", "Ir 6.70 1.36 9.65", "Ir 6.70 4.07 9.65", "Ir 1.28 6.78 9.65", "Ir 1.28 9.49 9.65", "Ir 1.28 1.36 9.65", "Ir 1.28 4.07 9.65", "Ir 9.57 6.78 9.65", "Ir 9.57 9.49 9.65", "Ir 9.57 1.36 9.65", "Ir 9.57 4.07 9.65", "Ir 4.14 6.78 9.65", "Ir 4.14 9.49 9.65", "Ir 4.14 1.36 9.65", "Ir 4.14 4.07 9.65", "Ir 5.42 5.42 7.79", "Ir 5.42 8.13 7.79", "Ir 5.42 10.84 7.79", "Ir 5.42 2.71 7.79", "Ir 10.84 5.42 7.79", "Ir 10.84 8.13 7.79", "Ir 10.84 10.84 7.79", "Ir 10.84 2.71 7.79", "Ir 8.13 5.42 7.73", "Ir 8.13 8.13 7.73", "Ir 8.13 0.00 7.73", "Ir 8.13 2.71 7.73", "Ir 2.71 5.42 7.73", "Ir 2.71 8.13 7.73", "Ir 2.71 0.00 7.73", "Ir 2.71 2.71 7.73", "Ir 4.06 4.07 5.83", "Ir 4.06 6.78 5.83", "Ir 4.06 9.49 5.83", "Ir 4.06 1.36 5.83", "Ir 6.78 4.07 5.83", "Ir 6.78 6.78 5.83", "Ir 6.78 9.49 5.83", "Ir 6.78 1.36 5.83", "Ir 9.48 4.07 5.83", "Ir 9.48 6.78 5.83", "Ir 9.48 9.49 5.83", "Ir 9.48 1.36 5.83", "Ir 1.36 4.07 5.83", "Ir 1.36 6.78 5.83", "Ir 1.36 9.49 5.83", "Ir 1.36 1.36 5.83"]}, "run_times": ["r²SCAN+rVV10 relaxation of the starting surface in our DFT code, with other functionals' single points (80 atoms): 6,289 s on 16 vCPUs (Intel Xeon).", "r²SCAN+rVV10 relaxations of a gas in our DFT code, with other functionals' single points, 7 runs (1 to 4 atoms): 29 to 1,806 s each on 8 vCPUs (AMD EPYC).", "r²SCAN+rVV10 relaxations with the treatment undone, in our DFT code (80 atoms): 222 s on 32 vCPUs (AMD EPYC).", "r²SCAN+rVV10 relaxations of the surfaces that products leave behind, in our DFT code, with other functionals' single points, 2 runs (79 to 87 atoms): 1,375 to 9,578 s each on 32 vCPUs (Intel Xeon).", "basin hopping on the learned potentials PET-MAD-XS and PET-MAD-S (1.6), 2 runs (88 atoms): 1,255 to 1,377 s each on 16 vCPUs (AMD EPYC, Intel Xeon).", "r²SCAN+rVV10 relaxations of a coverage's candidates in our DFT code, with other functionals' single points, 2 runs (88 atoms): 2,513 to 3,435 s each on 32 vCPUs (Intel Xeon).", "relaxations with a learned potential, and not DFT (88 atoms): 2 s on one shared H100."]}